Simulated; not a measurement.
{"formula": "KLiTe", "space_group": "P4/nmm", "property": "band gap under pressure", "method": {"name": "r²SCAN+rVV10, from cells of slightly less and more volume with the shape and atoms relaxed, at 0 K", "program": "dft", "known_error": "In our tests of r²SCAN on nine mostly stiff crystals without moments, the gap's dE/d ln V was on average 1.0 eV from the measured one and its dE/dP 7 meV per GPa, though a soft crystal's error per GPa can be many times that."}, "notes": ["The slopes leave out spin–orbit coupling, which can change them.", "The remaining notes are on the crystal's structure and ground state.", "The gap in r²SCAN+rVV10 is typically 20 to 30% too narrow, by our tests.", "With spin–orbit coupling a gap in r²SCAN+rVV10 is usually too narrow, so it needn't be nearer the real one than the gap without."], "caution": "The crystal's structure or ground state is in some doubt; see the notes after the results.", "structure": {"origin_choice": 2, "cell": {"a": 4.806, "c": 7.647}, "sites": [["K", "2c", 0.25, 0.25, 0.3355], ["Li", "2a", 0.75, 0.25, 0], ["Te", "2c", 0.25, 0.25, 0.7999]], "relaxed_in": "r²SCAN+rVV10", "starting_structure": "a measured one from the Crystallography Open Database"}, "values": {"gap_slope_with_pressure_meV_per_GPa": 184, "gap_slope_with_log_volume_eV": -4.12, "least_direct_gap_slope_with_log_volume_eV": -4.12, "hydrostatic_bulk_modulus_GPa": 22.4}, "ground_state": {"method": "r²SCAN+rVV10", "program": "dft", "energy_above_hull_meV_per_atom": 0, "band_gap_eV": 3.11, "band_gap_with_spin_orbit_eV": 2.86, "magnetic_order": "none"}, "notes_on_the_results": {"notes": ["With 2% less and more volume (steps of 0.02 in ln V), and the shape and atoms relaxed, the pressure changes by +0.47 and −0.43 GPa, which is a bulk modulus of 22.4 GPa. Each 1% of volume changes a by 0.31% and c by 0.39%.", "The r²SCAN+rVV10 gap changes by +83 meV when squeezed and by −81 meV when stretched, so dE/d ln V is −4.12 eV and dE/dP is 184.1 meV per GPa.", "The gap stays direct, so the least direct gap has nearly the same slope.", "The remaining notes are on the crystal's structure and ground state.", "Learned potentials relaxed some other structures of this formula and put them higher, and DFT didn't calculate them, so one may still be lower."]}, "run_times": {"this_property": ["r²SCAN+rVV10 relaxation in a fixed cell, 5 runs (6 atoms, 216 k-points): from 6 s (1 step) to 17 s (4 steps) on 4 vCPUs (AMD EPYC), summing to 58 s.", "r²SCAN+rVV10 single point with band energies, 3 runs (6 atoms, 75 k-points, bands at 34 k-points): 9 to 10 s each on 4 vCPUs (AMD EPYC), summing to 28 s.", "Together these used 5.7 vCPU-minutes."]}}